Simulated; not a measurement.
{"formula": "Ba4Sr2Ca3", "space_group": "C2/m", "property": "magnetic moments under pressure", "method": {"name": "r²SCAN, from cells of slightly less and more volume with the shape and atoms relaxed, at 0 K", "program": "dft", "known_error": "In our tests of r²SCAN on three strongly magnetic metals, the net moment's fall with pressure was within 12% of the measured one in two of them, but three times too small in YFe₂, and in 29 crystals whose d ln m/d ln V was 1 or more, another meta-GGA found no magnetic order in half, and typically differed by a factor of two in the rest."}, "caution": "Some of these results are doubtful; see the notes after them.", "structure": {"cell": {"a": 20.891, "b": 4.67, "c": 10.857, "beta": 107.84}, "sites": [["Ba", "4i", 0.2146, 0, 0.3247], ["Ba", "4i", 0.4596, 0, 0.6693], ["Sr", "4i", 0.3395, 0, 0.0192], ["Ca", "2a", 0, 0, 0], ["Ca", "4i", 0.1234, 0, 0.6639]], "relaxed_in": "r²SCAN", "starting_structure": "a calculated one from the Alexandria database"}, "values": {"log_moment_slope_with_log_volume": null, "hydrostatic_bulk_modulus_GPa": null}, "ground_state": {"method": "r²SCAN", "program": "dft", "energy_above_hull_meV_per_atom": 13, "magnetic_order": "ferromagnetic", "kind_of_order_is_decided_in_this_method": false}, "notes_on_the_results": {"notes": ["Under pressure the cell's shape doesn't follow smoothly, so the numbers that follow may be far off, and don't count as results. With 2% less and more volume (steps of 0.02 in ln V), and the shape and atoms relaxed, in the same magnetic order, the pressure changes by +0.21 and −0.20 GPa, which is a bulk modulus of 10.3 GPa. Each 1% of volume changes a by 0.37%, b by 0.22% and c by 0.47%, and the angles too. The integral of the spin density's size, which is 0.55 μB per atom, changes by +0.22% when squeezed and by +0.49% when stretched. Those make no single slope, as where the spin state changes. The squeezed side alone gives a d ln m/d ln V of −0.11 and the stretched side 0.24, and neither counts as a result.", "The remaining notes are on the crystal's structure and ground state.", "The magnetic order is undecided, since a rougher run with opposed spins, which are slight within the atomic spheres, ended near or below parallel spins and wasn't followed up. DFT often gives a metal weak moments that the real one lacks, so this one's may not be real."]}, "run_times": {"this_property": ["r²SCAN relaxation in a fixed cell, 9 runs (9 atoms, 192 k-points, spin-polarised): from 2.0 min to 5.4 min (both of those: 3 steps) on 16 vCPUs, summing to 35 min."]}}